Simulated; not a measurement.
{"formula": "C7H7NO6Sr", "space_group": "P-1", "property": "relaxed structure and formation energy", "method": {"name": "r²SCAN+rVV10", "program": "dft", "known_error": "On molecular and organic crystals with hydrogen in our tests, none with a Hubbard U, it put 14 formation energies 0.1 eV per atom below their measured enthalpies, and made volumes 5% too small, on average. Its competing phases and elements may have used any of our builds. Put on one zero, their energies agreed within 0.13 meV per atom in nine of ten, but about one magnetic run in fifty ended in another state."}, "notes": ["The hull is built from a list of measured and predicted phases of these elements, in the same method. Most of those were relaxed by a learned potential and then loosely by DFT, which in a few left the potential's cell as it was.", "The formation energy leaves out zero-point energy, which matters with so much hydrogen.", "An organic compound can lie far above the hull and still keep, since its bonds change only over high barriers.", "The groups are judged by their atoms' distances, and leave out bonds to metals.", "A label such as C1 counts that element's sites, in the structure's order.", "The formation energy is relative to fcc Sr (ferromagnetic in r²SCAN+rVV10, unlike the real metal; the moments lower that metal by about 8 meV per Sr atom), graphite, O₂ molecules, N₂ molecules and H₂ molecules.", "Our list of phases has no other structure of this formula, so none was compared.", "The gap in r²SCAN+rVV10 is typically 20 to 30% too narrow, by our tests."], "structure": {"cell": {"a": 7.656, "b": 7.966, "c": 8.036, "alpha": 88.43, "beta": 71.37, "gamma": 72.68}, "sites": [["Sr", "2i", 0.1929, 0.151, 0.369], ["C", "2i", 0.1304, 0.872, 0.1738], ["C", "2i", 0.1762, 0.6948, 0.0844], ["C", "2i", 0.1825, 0.6757, 0.9114], ["C", "2i", 0.2108, 0.4854, 0.6554], ["C", "2i", 0.211, 0.5436, 0.1752], ["C", "2i", 0.2239, 0.5077, 0.8353], ["C", "2i", 0.2608, 0.3639, 0.9358], ["O", "2i", 0.0275, 0.9023, 0.3335], ["O", "2i", 0.1325, 0.6229, 0.5915], ["O", "2i", 0.201, 0.9846, 0.0864], ["O", "2i", 0.2743, 0.3331, 0.5788], ["O", "2i", 0.3518, 0.8509, 0.4703], ["O", "2i", 0.4445, 0.9351, 0.7574], ["N", "2i", 0.2533, 0.3809, 0.1033], ["H", "2i", 0.1478, 0.7902, 0.8385], ["H", "2i", 0.2021, 0.5553, 0.3124], ["H", "2i", 0.2924, 0.2313, 0.8803], ["H", "2i", 0.2794, 0.7664, 0.5071], ["H", "2i", 0.3558, 0.9411, 0.8785], ["H", "2i", 0.3782, 0.9192, 0.6766], ["H", "2i", 0.4899, 0.7836, 0.4284]], "relaxed_in": "r²SCAN+rVV10", "before_relaxation": {"source": "a measured one from the Crystallography Open Database", "space_group": "P-1", "cell": {"a": 7.91, "b": 8.003, "c": 8.086, "alpha": 88.62, "beta": 71.27, "gamma": 72.03}, "sites": [["Sr", "2i", 0.1855, 0.1547, 0.374], ["C", "2i", 0.1365, 0.8698, 0.176], ["C", "2i", 0.1775, 0.6931, 0.0855], ["C", "2i", 0.1819, 0.6745, 0.914], ["C", "2i", 0.2063, 0.4847, 0.6585], ["C", "2i", 0.2093, 0.5429, 0.1755], ["C", "2i", 0.2184, 0.5071, 0.8386], ["C", "2i", 0.2511, 0.3646, 0.9386], ["O", "2i", 0.0341, 0.9018, 0.3335], ["O", "2i", 0.1332, 0.6221, 0.5944], ["O", "2i", 0.2094, 0.9782, 0.091], ["O", "2i", 0.2672, 0.3318, 0.584], ["O", "2i", 0.3522, 0.855, 0.474], ["O", "2i", 0.4609, 0.9254, 0.7616], ["N", "2i", 0.2457, 0.3804, 0.1057], ["H", "2i", 0.1607, 0.7725, 0.8502], ["H", "2i", 0.2051, 0.5559, 0.2909], ["H", "2i", 0.2781, 0.2525, 0.8875], ["H", "2i", 0.295, 0.7793, 0.4868], ["H", "2i", 0.3907, 0.9341, 0.8673], ["H", "2i", 0.4097, 0.9296, 0.6824], ["H", "2i", 0.4661, 0.7895, 0.4265]]}}, "values": {"formation_energy_eV_per_atom": -0.902, "energy_above_hull_meV_per_atom": 145, "cohesive_energy_eV_per_atom": 5.18, "band_gap_eV": 3.67, "gap_is_direct": false, "least_direct_gap_eV": 3.74, "density_g_per_cm3": 2.17, "volume_Å3_per_atom": 10.05, "magnetic_order": "none", "covalent_groups_of_non_metals_per_formula_unit": {"C7H3NO4": 1, "H2O": 2}, "dimensions_of_bonding": 2, "is_polar": false, "nearest_neighbours_Å": {"O–H": 0.97, "C–H": 1.08, "C–O": 1.26, "C–N": 1.34, "C–C": 1.39, "Sr–O": 2.51}, "neighbours": {"Sr": "7 O at 2.51 to 2.71 Å and 1 N at 2.79 Å", "C1 and C4": "2 O at 1.26 to 1.27 Å (123 to 124° apart) and 1 C at 1.49 to 1.50 Å", "C2 and C6": "3 C at 1.39 to 1.50 Å", "C3": "1 H at 1.08 Å and 2 C at 1.39 Å (C–C–C 119°)", "C5 and C7": "1 H at 1.08 to 1.09 Å, 1 N at 1.34 Å and 1 C at 1.39 to 1.40 Å (N–C–C 123°)", "O1": "1 C at 1.26 Å and 2 Sr at 2.56 and 2.71 Å", "O2, O3 and O4": "1 C at 1.26 to 1.27 Å and 1 Sr at 2.53 to 2.64 Å", "O5 and O6": "2 H at 0.97 to 0.99 Å (107 to 108° apart) and 1 Sr at 2.51 to 2.58 Å", "N": "2 C at 1.34 Å (118° apart) and 1 Sr at 2.79 Å", "H1, H2 and H3": "1 C at 1.08 to 1.09 Å", "H4, H6 and H7": "1 O at 0.97 to 0.98 Å, facing 1 O at 1.75 to 1.85 Å (O–H···O 158 to 175°)", "H5": "1 O at 0.99 Å, facing 1 O at 1.68 Å (O–H···O 171°)"}, "shortest_distances_of_other_pairs_Å": {"Sr–C": 2.99}, "lowest_mixture_of_other_formulas": [{"formula": "(NH4)2CO3·H2O", "space_group": "Pnma", "share_of_atoms": 0.386, "formation_energy_eV_per_atom": -0.855, "structure_is_from": "OQMD"}, {"formula": "C", "share_of_atoms": 0.25}, {"formula": "SrCO3", "space_group": "Pnma", "share_of_atoms": 0.227, "formation_energy_eV_per_atom": -2.512, "structure_is_from": "the Materials Project"}, {"formula": "H2O", "space_group": "R-3", "share_of_atoms": 0.136, "formation_energy_eV_per_atom": -1.067, "structure_is_from": "the Materials Project"}], "energy_above_that_mixture_meV_per_atom": 145}, "measured": ["Measured at an unlisted temperature: a = 7.910 Å, b = 8.003 Å, c = 8.086 Å, α = 88.62°, β = 71.27° and γ = 72.03° (Li and Duan, Acta Crystallographica E, 2012; COD 2235287). The relaxed volume is 3.8% smaller. In the measured cell, the relaxed fractional coordinates put every atom but H within 0.15 Å of its measured place, and every H within 0.31 Å. A measured place of H is often rough, above all where it was found with X-rays, which hardly see H and put it too near the atom that it is bonded to.", "Measured: volume 10.44 Å³/atom (293 K, diffraction)."], "notes_on_the_results": {"notes": ["DFT reaches this structure both by itself and after a learned potential has taken the relaxation's first steps. No distortion of lower symmetry was looked for, except any that an order of spins or orbitals brings, so the crystal may be unstable against one.", "Through its 7 O and 1 N, Sr shares an edge with 1 Sr. That count leaves out C.", "The strongest bonds, judged by their lengths, form layers, and the shortest contact between those is O–H at 1.68 Å. Between atoms other than H it is O–O at 2.66 Å.", "No moments survive from a start with parallel spins.", "The band gap is indirect, from a point near k = (0.28, 0.07, 0.42) to the zone-boundary point k = (0, 0.5, −0.5). The least direct gap lies at the zone-boundary point k = (0, 0.5, −0.5). Here k is in the reciprocal axes of the conventional cell."]}, "run_times": {"relaxation_and_ground_state": ["The learned potential PET-MAD, first guess at the structure, which DFT may not use (44 atoms): 27 s on 4 vCPUs (AMD EPYC).", "r²SCAN+rVV10 single point, 2 runs (44 atoms, 3×3×3 k-mesh, spin-polarised): 11 to 17 s each on 16 vCPUs (AMD EPYC).", "r²SCAN+rVV10 relaxation, 4 runs (44 atoms): from 16 s (18 k-points, 6 steps) to 23 s (96 k-points, 2 steps) on 16 vCPUs (AMD EPYC), summing to 80 s.", "r²SCAN+rVV10 single point with band energies, 3 runs (44 atoms, 3×3×3 k-mesh): from 9 s (bands at 15 k-points) to 25 s (bands at 124 k-points) on 16 vCPUs (AMD EPYC), summing to 53 s.", "Together these used 45 vCPU-minutes."]}}